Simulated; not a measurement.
{"formula": "Na2Pr4O2Cl9", "space_group": "P2_1/m", "property": "band gap", "method": {"name": "HSE06, without phonons or spin–orbit coupling", "program": "our DFT code", "known_error": "We have no test on such magnets, and in our tests on 44 magnetic insulators of 3d metals HSE06 missed the measured gap by 0.7 eV on average."}, "notes": ["The least direct gap is taken within one spin.", "HSE06's band edges were sought on its k-mesh, at points where the ground state's bands lie at or near their edges, and where its own levels pointed to a narrower gap. So a place that symmetry doesn't fix is usually taken from those bands, and is only rough.", "Real 4f levels can lie within the gap, and absorb light below it.", "Coordinates of k are in the reciprocal axes of the conventional cell.", "The remaining notes are on the crystal's structure and ground state.", "Pr is calculated as trivalent, with its 4f electrons held in the core, so their moment and levels are left out. Its PAW file is pslibrary's, regenerated with an added f projector that was set by agreement with VASP.", "Pr's filled 4f level can really lie above the anions' bands, and narrow the gap greatly. Pr₂O₃'s measured optical gap is 3.9 eV (quoted by Boust et al., arXiv:2110.00400), while in our test HSE06 gave 5.3 with Pr's 4f shell frozen.", "r²SCAN can choose the wrong magnetic order, or give one to a crystal that really has none."], "caution": "The crystal's structure or ground state is in some doubt; see the notes after the results.", "values": {"band_gap_eV": 1.29, "gap_type": "indirect, but nearly direct", "valence_top_at": "near k = (0.24, 0, 0.01)", "conduction_bottom_at": "near k = (0, 0.33, 0)", "least_direct_gap_eV": 1.31, "least_direct_gap_at": "near k = (0, 0.33, 0)", "sizes_of_the_largest_moments_within_atomic_spheres_μB": {"Pr": 0.11}}, "structure": {"cell": {"a": 8.238, "b": 11.588, "c": 9.291, "beta": 106.98}, "sites": [["Na", "4f", 0.2265, 0.0169, 0.4319], ["Pr", "2e", 0.3668, 0.25, 0.7801], ["Pr", "2e", 0.3883, 0.25, 0.1646], ["Pr", "4f", 0.278, 0.5473, 0.9543], ["O", "4f", 0.4467, 0.1191, 0.9856], ["Cl", "2e", 0.3188, 0.25, 0.4581], ["Cl", "2e", 0.7376, 0.25, 0.8574], ["Cl", "2e", 0.7615, 0.25, 0.2472], ["Cl", "4f", 0.0966, 0.0799, 0.684], ["Cl", "4f", 0.1027, 0.0961, 0.121], ["Cl", "4f", 0.5008, 0.5035, 0.7009]], "relaxed_in": "r²SCAN", "starting_structure": "a measured one from the Crystallography Open Database"}, "ground_state": {"method": "r²SCAN", "program": "our DFT code", "energy_above_hull_meV_per_atom": 34, "band_gap_eV": 0.91, "magnetic_order_without_4f_moments": "ferromagnetic", "kind_of_order_is_decided_in_this_method": false}, "notes_on_the_results": {"notes": ["At their nearest, the two edges' k-points lie 0.26 Å⁻¹ apart.", "Both edges belong to the majority spin.", "The remaining notes are on the crystal's structure and ground state.", "The magnetic order is undecided, since a rougher run with opposed spins, which are slight within the atomic spheres, ended near or below parallel spins and wasn't followed up."]}, "run_times": {"this_property": ["Our DFT code, HSE06 single point with band energies (34 atoms, 8 k-points, bands at 6 k-points, spin-polarised): 15 min on 32 vCPUs (AMD EPYC)."]}}